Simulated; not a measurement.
{"formula": "LaTi3O7", "space_group": "P2_1/m", "property": "dielectric response", "method": {"name": "r²SCAN+U (U = 1.4 eV on Ti) finite displacements for the vibrations and the Born charges, by forces and Berry phases, and HSE06 perturbation theory for the electronic permittivity, at 0 K, in its magnetic order and averaged over that order's domains", "program": "dft", "known_error": "In our tests of this method on magnetic insulators in which HSE06 gave a value, most of them with a U, the electronic permittivity was typically 5% from the measured one (12 crystals, whose mean errors reached 10%), and the static one typically 7% (15, many measured at room temperature, whose mean errors reached 21%)."}, "notes": ["Perturbation theory here doesn't take r²SCAN with spin, so the electronic permittivity is HSE06's, on the same structure.", "The indices and the reflectance, at normal incidence, hold well below the gap and above the vibrations, and the polarisability is by Clausius and Mossotti's relation. A single permittivity is a mean over directions, and the single index and the reflectance follow from the mean electronic permittivity. The principal indices are listed lowest first, and the birefringence is their spread.", "Tensors have x along a and y in the plane of a and b, and a Born tensor is that of the atom at its site's listed position, with a row for each direction of the field. An element's sites are numbered in the structure's order.", "The listed frequencies are harmonic, at Γ and transverse, with each degenerate set given once. Stability away from Γ wasn't calculated.", "The remaining notes are on the crystal's structure and ground state.", "r²SCAN+U can choose the wrong magnetic order, or give one to a crystal that really has none.", "A U can give moments to a compound with one d electron that really has none, as it does the metal SrVO₃, and VO₂, whose ions really pair."], "caution": "Some of these results are doubtful; see the notes after them.", "structure": {"cell": {"a": 6.495, "b": 3.899, "c": 10.5, "beta": 96.39}, "sites": [["La", "2e", 0.0019, 0.25, 0.1613], ["Ti", "2e", 0.253, 0.25, 0.6526], ["Ti", "2e", 0.5432, 0.25, 0.8961], ["Ti", "2e", 0.6948, 0.25, 0.5529], ["O", "2e", 0.2405, 0.25, 0.8364], ["O", "2e", 0.3627, 0.25, 0.4834], ["O", "2e", 0.4663, 0.25, 0.0778], ["O", "2e", 0.5539, 0.25, 0.7165], ["O", "2e", 0.7708, 0.25, 0.3644], ["O", "2e", 0.8403, 0.25, 0.9369], ["O", "2e", 0.9485, 0.25, 0.6527]], "relaxed_in": "r²SCAN+U (U = 1.4 eV on Ti)", "starting_structure": "a guess, made by putting other elements into another crystal's structure, and relaxing or resizing it with learned potentials"}, "values": {"static_permittivity": 36.1, "electronic_permittivity": 6.02, "ionic_permittivity": 30.0, "refractive_index": 2.45, "principal_refractive_indices": [2.221, 2.553, 2.571], "birefringence": 0.35, "reflectance_below_the_gap": 0.177, "electronic_polarisability_Å3_per_formula_unit": 19.7, "static_permittivity_tensor": [[33.4, 0, 1.2], [0, 45.1, 0], [1.2, 0, 29.7]], "electronic_permittivity_tensor": [[5.03, 0, -0.38], [0, 6.61, 0], [-0.38, 0, 6.42]], "born_charges_e": [{"site": "La", "mean": 4.67, "tensor": [[4.32, 0, -0.56], [0, 4.62, 0], [-0.86, 0, 5.08]]}, {"site": "Ti1", "mean": 5.69, "tensor": [[5.04, 0, -0.25], [0, 7.32, 0], [0.56, 0, 4.72]]}, {"site": "Ti2", "mean": 6.27, "tensor": [[5.2, 0, 0.11], [0, 5.98, 0], [1.09, 0, 7.63]]}, {"site": "Ti3", "mean": 2.56, "tensor": [[4.6, 0, 1.23], [0, 1.56, 0], [0.77, 0, 1.53]]}, {"site": "O1", "mean": -3.09, "tensor": [[-3.21, 0, -0.06], [0, -2.35, 0], [-0.27, 0, -3.72]]}, {"site": "O2", "mean": -1.94, "tensor": [[-1.84, 0, -0.16], [0, -3.56, 0], [-0.4, 0, -0.42]]}, {"site": "O3", "mean": -3.35, "tensor": [[-1.53, 0, 0.65], [0, -4.88, 0], [0.69, 0, -3.63]]}, {"site": "O4", "mean": -2.55, "tensor": [[-2.69, 0, 0.04], [0, -0.79, 0], [-0.51, 0, -4.18]]}, {"site": "O5", "mean": -2.38, "tensor": [[-1.45, 0, 0.39], [0, -3.84, 0], [0.44, 0, -1.86]]}, {"site": "O6", "mean": -3.11, "tensor": [[-3.78, 0, -0.12], [0, -2.36, 0], [-0.83, 0, -3.19]]}, {"site": "O7", "mean": -2.77, "tensor": [[-4.66, 0, -1.28], [0, -1.7, 0], [-0.68, 0, -1.95]]}], "infrared_active_frequencies_cm-1": [91, 100, 116, 117, 152, 173, 219, 239, 250, 251, 272, 276, 300, 312, 339, 347, 360, 384, 397, 429, 437, 465, 488, 493, 517, 546, 564, 599, 674, 737], "permittivity_that_each_adds": [1.38, 3.16, 4.12, 0.46, 0.9, 1.39, 0.92, 3.61, 1.5, 0.41, 2.69, 1.28, 0.96, 1.68, 0.09, 0.09, 0.55, 0.13, 1.79, 0.18, 0.83, 0.02, 0.68, 0.25, 0.36, 0.28, 0.17, 0.01, 0.04, 0.12], "other_optical_frequencies_cm-1": [66, 100, 120, 147, 157, 167, 175, 199, 210, 220, 234, 239, 272, 293, 300, 312, 334, 347, 364, 376, 411, 420, 447, 471, 494, 507, 515, 549, 567, 612, 623, 683, 709], "highest_polar_longitudinal_frequency_cm-1": 836}, "ground_state": {"method": "r²SCAN+U", "program": "dft", "energy_above_hull_meV_per_atom": 12, "magnetic_order": "antiferromagnetic"}, "notes_on_the_results": {"notes": ["Of the 30.0 that the ions add to the mean permittivity, 4.12 comes from the vibration at 116 cm⁻¹ (kinetic energy 61% La, 21% O and 18% Ti), 3.61 from that at 239 cm⁻¹ (91% O) and 3.16 from that at 100 cm⁻¹ (37% La, 35% Ti and 29% O). The lowest vibration that adds 0.1 or more is at 91 cm⁻¹ (56% La, 29% Ti and 15% O), and adds 1.38. The polar vibrations' mean frequency, weighted by what each adds and taken over inverse squares, is 163 cm⁻¹.", "The lowest optical vibration's kinetic energy is 89% La, and the highest one's 94% O.", "Where the gap without exact exchange is narrow or closed, as it is here, HSE06's electronic permittivity can be far off.", "The structure's symmetry forbids piezoelectricity.", "For comparison, the crystal was relaxed again and calculated wholly in PBEsol, with a U of 4 eV on Ti. Its volume there is 0.5% larger. Its gap on the k-mesh is then 1.51 eV. That gives a mean electronic permittivity of 5.59 and a static one of 30.0, with the lowest vibration at 68 cm⁻¹. That relaxation, and any run in PBEsol with phonons or Berry phases, count in this record's times, but not in its values."]}, "run_times": {"this_property": ["r²SCAN+U finite-difference Γ-point phonons with their ground state (44 atoms, 72 k-points, spin-polarised): 77 min on 16 vCPUs (AMD EPYC).", "r²SCAN+U single point with Berry-phase polarisation, 67 runs (44 atoms, 120 k-points, spin-polarised): 53 s to 4.2 min each on 16 vCPUs (AMD EPYC), summing to 3.5 h.", "HSE06 single point (44 atoms, 18 k-points, spin-polarised): 2.3 min on 16 vCPUs (AMD EPYC).", "HSE06 DFPT permittivity and Born charges with their ground state (44 atoms, 18 k-points, further k-points of its own for the field's response, spin-polarised): 22 min on 32 vCPUs (AMD EPYC).", "PBEsol+U single point, 3 runs (44 atoms, spin-polarised): from 14 s (18 k-points) to 47 s (72 k-points) on 16 vCPUs (AMD EPYC), summing to 75 s.", "PBEsol+U search for the lowest filling of the orbitals (44 atoms, 6 k-points, spin-polarised, light settings): 89 s on 4 vCPUs (AMD EPYC).", "PBEsol+U relaxation (44 atoms, 18 k-points, spin-polarised, 9 steps): 39 s on 16 vCPUs (AMD EPYC).", "PBEsol+U single point with band energies, 3 runs (44 atoms, 72 k-points, spin-polarised): from 38 s (bands at 15 k-points) to 81 s (bands at 81 k-points) on 16 vCPUs (AMD EPYC), summing to 3.0 min.", "PBEsol+U DFPT Γ-point phonons, permittivity and Born charges with their ground state (44 atoms, 30 k-points, further k-points of its own for the field's response, spin-polarised): 7.8 min on 16 vCPUs (AMD EPYC).", "Together these used 93 vCPU-hours."]}}